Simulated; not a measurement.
{"formula": "La2RhGa3", "space_group": "Fmmm", "property": "relaxed structure and formation energy", "method": {"name": "r²SCAN", "program": "dft", "known_error": "On alloys and other crystals with few anions or none in our tests, it missed measured formation enthalpies by 0.05 eV per atom and volumes by 1.5% on average. Its competing phases and elements may have used any of our builds. Put on one zero, their energies agreed within 0.13 meV per atom in nine of ten, but about one magnetic run in fifty ended in another state."}, "notes": ["A learned potential took the relaxation's first steps, and DFT finished it. No distortion of lower symmetry was looked for, except any that an order of spins or orbitals brings, so the crystal may be unstable against one.", "The hull is built from a list of measured and predicted phases of these elements, in the same method. Most of those were relaxed by a learned potential and then loosely by DFT, which in a few left the potential's cell as it was.", "In our tests the cohesive energies of 22 transition metals missed by 0.4 eV per atom on average, and a compound carries its elements' errors in proportion.", "The states at the Fermi level are averaged over about 0.1 eV.", "A label such as La1 counts that element's sites, in the structure's order.", "The formation energy is relative to double hcp La, fcc Rh and α-Ga.", "Our list of phases has no other structure of this formula, so none was compared."], "structure": {"cell": {"a": 8.456, "b": 8.776, "c": 15.057}, "sites": [["La", "8f", 0.25, 0.25, 0.25], ["La", "8g", 0.2305, 0, 0], ["Rh", "8i", 0, 0, 0.1643], ["Ga", "8i", 0, 0, 0.3314], ["Ga", "16m", 0, 0.2531, 0.0845]], "relaxed_in": "r²SCAN", "before_relaxation": {"source": "a calculated one from the Alexandria database", "space_group": "Fmmm", "cell": {"a": 7.916, "b": 9.05, "c": 15.471}, "sites": [["La", "8f", 0.25, 0.25, 0.25], ["La", "8g", 0.2357, 0, 0], ["Rh", "8i", 0, 0, 0.1636], ["Ga", "8i", 0, 0, 0.3303], ["Ga", "16m", 0, 0.25, 0.0845]]}}, "values": {"formation_energy_eV_per_atom": -0.775, "energy_above_hull_meV_per_atom": 77, "cohesive_energy_eV_per_atom": 4.41, "band_gap_eV": 0.0, "states_at_fermi_level_per_eV_per_atom": 0.67, "unenhanced_sommerfeld_coefficient_mJ_per_K2_per_mol_of_atoms": 1.57, "density_g_per_cm3": 7.01, "volume_Å3_per_atom": 23.28, "magnetic_order": "none", "dimensions_of_bonding": 3, "is_polar": false, "nearest_neighbours_Å": {"Ga–Ga": 2.51, "Rh–Ga": 2.52, "La–Rh": 3.15, "La–Ga": 3.22}, "neighbours": {"La1": "8 Ga (4 at 3.27 and 4 at 3.28 Å) and 4 Rh at 3.31 Å", "La2": "2 Rh at 3.15 Å, 10 Ga (4 at 3.22, 4 at 3.39 and 2 at 3.41 Å) and 1 La at 3.90 Å", "Rh": "3 Ga (1 at 2.52 and 2 at 2.53 Å) and 6 La (2 at 3.15 and 4 at 3.31 Å)", "Ga1": "2 Ga at 2.51 Å, 1 Rh at 2.52 Å and 6 La (4 at 3.28 and 2 at 3.41 Å)", "Ga2": "2 Ga at 2.51 and 2.54 Å, 1 Rh at 2.53 Å and 6 La (2 at 3.22, 2 at 3.27 and 2 at 3.39 Å)"}, "lowest_mixture_of_other_formulas": [{"formula": "LaGa2", "space_group": "P6/mmm", "share_of_atoms": 0.5, "formation_energy_eV_per_atom": -0.819, "structure_is_from": "the Materials Project"}, {"formula": "LaRhGa", "space_group": "Pnma", "share_of_atoms": 0.5, "formation_energy_eV_per_atom": -0.883, "structure_is_by_analogy": true}], "energy_above_that_mixture_meV_per_atom": 77}, "notes_on_the_results": {"notes": ["No lower state came from starting with parallel spins."]}, "run_times": {"relaxation_and_ground_state": ["The learned potential PET-MAD, first guess at the structure, which DFT may not use (12 atoms): 18 s on 4 vCPUs (AMD EPYC).", "r²SCAN single point, 4 runs (12 atoms): from 12 s (128 k-points, light settings) to 44 s (128 k-points, spin-polarised, light settings) on 4 vCPUs (Intel Xeon), summing to 2.3 min.", "r²SCAN single point (12 atoms, 360 k-points): 24 s on 16 vCPUs (Intel Xeon).", "r²SCAN relaxation (12 atoms, 147 k-points, 6 steps): 16 s on 16 vCPUs (Intel Xeon).", "r²SCAN single point with band energies (12 atoms, 189 k-points, bands at 160 k-points): 11 s on 16 vCPUs (AMD EPYC).", "Together these used 24 vCPU-minutes."]}}